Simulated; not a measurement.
{"formula": "DyCu3Fe4O12", "space_group": "Im-3", "property": "magnetic ground state among collinear orders", "method": {"name": "r²SCAN+U (U = 3 eV on Cu and 2.5 eV on Fe)", "program": "our DFT code", "known_error": "On oxides and halides with a U in our tests, it told rightly whether a magnet has a net moment or is an antiferromagnet in 158 of 184, missed measured ordered moments by 0.3 μB on average, and gave an order to 10 of 11 that really have none. Its competing phases and elements may have used one too. Put on one zero, their energies agreed within 0.13 meV per atom in nine of ten, but about one magnetic run in fifty ended in another state."}, "notes": ["The moments are spins alone, and a site's is that within a sphere whose radius is about 0.4 of its atom's shortest bond.", "The measured crystal that matches it was made under high pressure, and may be only metastable at normal pressure.", "Dy is calculated as trivalent, with its 4f electrons held in the core, so their moment and levels are left out. Its PAW file is pslibrary's, regenerated with an added f projector that was set by agreement with VASP.", "In our tests on oxides, the gap in r²SCAN with a U missed measured ones by 0.5 eV on average, and was about as often too wide as too narrow."], "caution": "Some of these results are doubtful; see the notes after them.", "values": {"magnetic_order_without_4f_moments": "antiferromagnetic", "kind_of_order_is_decided_in_this_method": true, "net_moment_without_4f_moments_μB_per_formula_unit": 0.0, "site_moments_without_4f_moments_μB": {"Fe": [3.9, -3.9]}, "list_of_orders": [{"order": "the ground state's order (spins opposed in all of the Fe–Fe pairs at 3.69 Å and none at 5.22 Å)", "energy_meV_per_magnetic_atom": -199}, {"order": "spins opposed in 2/3 of the Fe–Fe pairs at 3.69 Å and 2/3 at 5.22 Å", "energy_meV_per_magnetic_atom": -140}, {"order": "spins opposed in half of the Fe–Fe pairs at 3.69 Å and half at 5.22 Å", "energy_meV_per_magnetic_atom": -106}, {"order": "spins opposed in 1/3 of the Fe–Fe pairs at 3.69 Å and half at 5.22 Å", "energy_meV_per_magnetic_atom": -74}, {"order": "parallel spins", "energy_meV_per_magnetic_atom": 0}]}, "structure": {"cell": {"a": 7.364}, "sites": [["Dy", "2a", 0, 0, 0], ["Cu", "6b", 0, 0.5, 0.5], ["Fe", "8c", 0.25, 0.25, 0.25], ["O", "24g", 0, 0.1651, 0.3073]], "relaxed_in": "r²SCAN+U (U = 3 eV on Cu and 2.5 eV on Fe)", "starting_structure": "a measured one from the Crystallography Open Database"}, "ground_state": {"method": "r²SCAN+U", "program": "our DFT code", "energy_above_hull_meV_per_atom": 46}, "notes_on_the_results": {"notes": ["By their coarse meshes of k-points, the list's energies can be several meV off.", "Spins are opposed in all of the Fe–Fe pairs at 3.68 Å and in none at 5.21 Å. The spins form alternating (111) layers, 2.1 Å apart.", "This is the lowest state found from 15 collinear starts. The list's distances and energies, per Fe, are from rougher runs with fewer k-points, on the structure relaxed from parallel spins. With the two compared states relaxed and with the full k-points, this state lies 116 meV per Fe below the state whose large Fe spins are parallel. The list leaves out further states, from −73 up. In the list, the states at −106 and 0 are metals.", "The electrons with a U may settle in several states, and this is the lowest that a search found in this cell."]}}